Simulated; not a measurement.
{"material": "amorphous Y₂O₃", "defect": "interstitial O", "method": "These results are calculated by density functional theory, in the hybrid HSE06 unless a key names another functional. The film is modelled by 6 periodic cells, with no surface, which were chosen from 12 for a low energy and a wide gap. First the learned potential PET-MAD-S 1.6 quenched them from the melt at about 600 K/ps, with springs to keep hot anions from pairing. r²SCAN then aged each by keeping whichever of over 100 local disturbances lowered it, and r²SCAN+rVV10 relaxed it to zero stress. Plain r²SCAN then relaxed its atoms once more. Each site is a random hollow of a cell. The film only relaxes about the defect, and isn't melted or annealed with it. The search can move the defect by a bond or more, and to another place at each charge. Our plane-wave PAW DFT code relaxed each charge at fixed volume and spin, first in r²SCAN (500 eV) from distorted starts and from the neighbouring charges' structures, and then in HSE06 (450 eV) from the best of those, at the k-point (¼, ¼, ¼), with Γ too for the band edges. Spin–orbit coupling and zero-point motion are left out. Charged cells have Kumagai and Oba's correction, and vertical levels that of Gake et al., both in our own code, with the film's dielectric constants from perturbation theory in r²SCAN, at Γ in one to three of its cells.", "known_error": "In our tests, mostly on vacancies, H and main-group guests in oxides and nitrides, a site's thermodynamic level in HSE06 moved by 0.05 eV in VASP at the same structures (root mean square), by 0.2 in a cell four times as large, and by 0.2 with 60% more starts, which moved a mean of six sites by 0.1. Most hardly moved, and a few by 1 eV or more. Those starts moved HSE06's vertical levels by 0.4 eV, and formation energies in both HSE06 and r²SCAN by 0.2, apart from two sites in Si₃N₄. Where we compared them, HSE06's gaps of such cells lay from about 1.5 eV under measured ones (SiO₂ and AlN) to about 1 over (Nb₂O₅), so whether a level near an edge is in a real film's gap isn't settled.", "check_against_measurements": "In HSE06, eleven vertical levels in amorphous oxides were 0.9 eV from measured absorption, photoemission and detrapping energies (root mean square), which misses our bar of 0.6, though an absorption also has the attraction that these leave out. The error in a change was 1.2 eV, against 2.1 for predicting none. HSE06's thermodynamic levels in two silicate glasses failed against redox potentials in melts: under 80% of pairs were in order, and changes were worse than predicting none. A melt compensates each charge and these cells don't, and the errors follow the defect's charge, by about 1 eV for each unit.", "definitions": "A level is the Fermi level at which two relaxed charges are equal in energy, whatever barrier lies between them. A vertical level keeps the atoms of its first charge, and has no attraction between electron and hole. Each method's edges are its own highest filled and lowest empty levels of the same cell with nothing added. They can be tail states, and they and the film's own traps can lie on the miscoordinated atoms that a fast quench leaves. U is the level at which a charge gains an electron less that at which it loses one. It is given only at sites where every carrier is on or beside the defect, so its mean needn't be the difference of the mean levels. A carrier counts as spread if under about half of it lies in a sphere of 15 atoms' volume. So small a cell can't hold a shallow, hydrogen-like state. A state with no unpaired electron is spin-restricted. Each method has its own state of each charge, which is the lowest that it found, except that one with a spread carrier has to be 0.7 eV lower to count, and one with a carrier trapped elsewhere 0.5 eV. Charges that weren't tried can be lower, as the film itself can trap further carriers. A bond is any contact within 0.45 Å of the covalent radii's sum that no third atom bridges at over 80°. Formation energies have the Fermi level at the method's own valence edge, and exchange atoms with O₂ molecules. They leave out what the glass itself gained, where undoing the defect shows a gain. An atom's spin or share is that in its Voronoi cell.", "charges_tried": ["+1", "0", "−1", "−2"], "site": "1 of 6", "place_angstrom": [5.06, 1.52, 6.75], "the_host_cells_atoms_by_number_of_bonds_in_r2scan": {"O": {"3": 5, "4": 50, "5": 8}, "Y": {"5": 7, "6": 25, "7": 10}}, "structure_before_relaxing_made_from_the_r2scan_host": {"lattice_angstrom": [[11.447, -0.63, -0.244], [-0.638, 11.466, -0.022], [-0.244, -0.023, 11.673]], "positions_angstrom": {"O1": [-1.3, 8.05, 9.41], "O2": [4.0, 6.81, 1.07], "O3": [8.8, 2.86, 5.85], "O4": [5.78, 7.63, 10.73], "O5": [1.81, 8.59, 10.9], "O6": [0.43, 0.44, 5.36], "O7": [6.65, 5.48, 5.06], "O8": [5.07, 10.52, 9.45], "O9": [8.83, 3.55, 8.6], "O10": [-0.7, 9.16, 1.56], "O11": [3.19, 5.46, 10.07], "O12": [2.24, 10.98, 5.9], "O13": [8.28, -0.29, 6.14], "O14": [6.26, 0.09, 3.66], "O15": [3.52, 0.38, 0.17], "O16": [0.03, 3.44, 5.48], "O17": [-0.06, -0.43, 8.0], "O18": [3.64, 8.21, 5.31], "O19": [1.57, 3.21, 3.0], "O20": [1.84, 8.87, 2.62], "O21": [0.8, 0.23, 2.47], "O22": [4.72, 2.77, 2.0], "O23": [3.01, 5.08, 6.77], "O24": [7.94, 8.95, 0.89], "O25": [8.37, 0.71, 9.54], "O26": [5.53, 4.9, 7.53], "O27": [2.99, 2.26, 8.83], "O28": [9.39, 0.52, 3.33], "O29": [6.64, 1.1, 11.92], "O30": [5.51, 8.12, 3.34], "O31": [0.7, 2.22, -0.08], "O32": [1.08, 6.11, 1.84], "O33": [-0.35, 8.97, 4.67], "O34": [5.81, 2.56, 5.43], "O35": [0.27, 5.18, 10.81], "O36": [4.89, 10.85, 6.35], "O37": [9.27, 5.97, 3.02], "O38": [9.59, -0.06, 0.45], "O39": [6.35, 5.49, 1.85], "O40": [11.61, 1.63, 8.48], "O41": [9.11, 3.28, -0.02], "O42": [0.09, 5.55, 8.01], "O43": [2.23, 10.83, 8.69], "O44": [5.15, 9.82, 0.6], "O45": [5.81, 1.82, 8.56], "O46": [5.98, 4.23, 10.79], "O47": [6.59, 8.0, 6.32], "O48": [10.36, 3.0, 2.43], "O49": [-0.21, 10.53, -0.76], "O50": [1.36, 8.22, 7.58], "O51": [3.91, 5.42, 4.12], "O52": [2.92, 2.34, 5.83], "O53": [8.22, 9.22, 4.02], "O54": [7.69, 6.01, 8.68], "O55": [8.14, 9.51, 9.65], "O56": [3.49, 0.3, 3.05], "O57": [7.76, 3.11, 3.06], "O58": [9.33, 6.18, -0.13], "O59": [0.42, 6.11, 4.71], "O60": [4.09, 7.62, 8.34], "O61": [9.28, 5.51, 5.91], "O62": [2.62, 3.92, 0.46], "O63": [9.37, 8.07, 6.42], "Y64": [1.16, 10.48, 4.11], "Y65": [1.22, 10.2, 0.86], "Y66": [7.77, 1.39, 4.68], "Y67": [0.34, 4.14, 1.16], "Y68": [1.62, 0.89, 7.28], "Y69": [4.86, 6.48, 6.02], "Y70": [3.28, 9.46, 7.07], "Y71": [6.36, 11.52, 7.91], "Y72": [11.13, 6.74, 6.16], "Y73": [5.57, 5.92, 9.46], "Y74": [9.8, 5.29, 9.64], "Y75": [4.41, 0.82, 4.96], "Y76": [7.59, 4.46, 6.9], "Y77": [2.62, 1.95, 1.62], "Y78": [8.35, 4.93, 1.28], "Y79": [1.99, 4.41, 4.89], "Y80": [5.32, 0.27, 1.66], "Y81": [4.69, 4.58, 0.61], "Y82": [-2.12, 10.66, 2.46], "Y83": [8.75, 1.7, 1.48], "Y84": [0.02, 1.93, 3.84], "Y85": [0.39, 9.52, 9.13], "Y86": [10.55, 3.02, 7.24], "Y87": [8.13, 7.09, 4.72], "Y88": [9.85, 4.14, 4.25], "Y89": [2.1, 6.53, 0.02], "Y90": [10.53, 0.22, 10.05], "Y91": [3.43, 7.42, 3.22], "Y92": [7.4, 2.61, 10.11], "Y93": [9.57, 10.1, 5.76], "Y94": [6.12, 7.79, 1.3], "Y95": [7.08, 10.56, -0.57], "Y96": [2.21, 6.3, 8.28], "Y97": [4.32, 3.16, 7.29], "Y98": [4.16, 0.7, 9.82], "Y99": [1.54, 3.42, 10.1], "Y100": [4.05, 8.82, 10.4], "Y101": [8.08, 8.0, 8.1], "Y102": [6.09, 9.63, 4.83], "Y103": [5.78, 4.07, 3.63], "Y104": [9.33, 8.27, 11.15], "Y105": [-0.12, 7.55, 2.96], "O106": [5.06, 1.52, 6.75]}}, "gap_in_hse06_ev": 5.4, "gap_in_r2scan_ev": 4.39, "levels": [{"charges": "+1/0", "above_valence_edge_in_hse06_ev": 1.14, "below_conduction_edge_in_hse06_ev": 4.26, "above_valence_edge_in_r2scan_ev": 0.33, "notes_on_hse06": ["Here a carrier lies mainly on the film's atoms beyond the defect's first neighbours at charge +1, in a trap that the film has anyway or that the defect made, or the defect has moved."]}, {"charges": "0/−1", "above_valence_edge_in_hse06_ev": 1.77, "below_conduction_edge_in_hse06_ev": 3.64, "above_valence_edge_in_r2scan_ev": 0.62}, {"charges": "−1/−2", "above_valence_edge_in_hse06_ev": 0.98, "below_conduction_edge_in_hse06_ev": 4.42, "above_valence_edge_in_r2scan_ev": 0.4}, {"charges": "0/−2", "above_valence_edge_in_hse06_ev": 1.37, "below_conduction_edge_in_hse06_ev": 4.03, "above_valence_edge_in_r2scan_ev": 0.51}], "vertical_levels": [{"from_charge": "−1", "to_charge": "−2", "above_valence_edge_in_hse06_ev": 2.34, "below_conduction_edge_in_hse06_ev": 3.06}], "u_by_charge_in_hse06_ev": {"−1": -0.79}, "states_in_hse06": [{"charge": "+1", "unpaired_electrons": 1, "carriers": "some trapped elsewhere in the film", "lowest_of_the_charges_tried_at_fermi_levels": "below 1.14 eV", "formation_energy_in_hse06_ev": -0.88, "formation_energy_in_r2scan_ev": -0.28, "correction_included_in_hse06_ev": 0.13, "bonds_of_the_added_O": "O at 1.45, Y at 2.38, Y at 2.47, Y at 2.62, Y at 2.85 Å", "O_atoms_that_moved_over_1.2_angstrom_and_may_have_moved_the_defect": 1, "new_bonds_between_anions": ["O34–O106 at 1.45 Å"], "atoms_with_most_spin": [{"atom": "O31", "spin": 0.72, "from_the_added_atom_angstrom": 7.7, "bonds": "Y at 2.31, Y at 2.32, Y at 2.42 Å"}, {"atom": "O62", "spin": 0.27, "from_the_added_atom_angstrom": 7.0, "bonds": "Y at 2.23, Y at 2.28, Y at 2.29, Y at 2.29, Y at 2.97 Å"}], "other_minima": [{"uncorrected_energy_over_this_in_hse06_ev": 0.18, "unpaired_electrons": 1}, {"uncorrected_energy_over_this_in_hse06_ev": 1.23, "unpaired_electrons": 1, "carriers": "on or beside the defect"}], "unpaired_electrons_tried_in_either_method": [1, 3], "starts": {"HSE06": 3, "r²SCAN": 25}, "largest_force_ev_per_angstrom": 0.018, "relaxed_positions_of_atoms_that_moved_over_0.15_angstrom": {"O11": [3.02, 5.45, 10.12], "O18": [3.53, 8.08, 5.33], "O19": [1.66, 3.2, 3.12], "O25": [8.19, 0.66, 9.44], "O27": [2.78, 2.26, 8.95], "O31": [0.88, 2.36, 0.2], "O32": [1.38, 6.25, 2.02], "O34": [5.84, 2.55, 4.97], "O35": [0.15, 5.27, 11.14], "O36": [4.83, 10.66, 6.34], "O39": [6.33, 5.49, 1.69], "O40": [11.43, 1.52, 8.58], "O41": [8.95, 3.35, -0.07], "O42": [0.29, 5.07, 8.42], "O45": [5.57, 1.79, 8.79], "O46": [5.79, 4.22, 10.59], "O52": [3.0, 2.29, 6.01], "O62": [2.54, 3.76, 0.4], "Y67": [0.57, 4.3, 1.44], "Y71": [6.14, 11.63, 7.82], "Y72": [11.14, 6.84, 6.04], "Y74": [9.73, 5.19, 9.78], "Y81": [4.61, 4.6, 0.45], "Y90": [10.29, -0.08, 9.71], "Y97": [4.21, 3.19, 7.56], "Y98": [3.98, 0.67, 9.89], "Y99": [1.3, 3.57, 10.02], "Y103": [5.8, 4.17, 3.42], "O106": [6.0, 2.17, 6.36]}}, {"charge": "0", "unpaired_electrons": 0, "carriers": "on or beside the defect", "lowest_of_the_charges_tried_at_fermi_levels": "above 1.14 eV and below 1.37 eV", "formation_energy_in_hse06_ev": 0.26, "formation_energy_in_r2scan_ev": 0.04, "bonds_of_the_added_O": "Y at 2.23, Y at 2.35, Y at 2.36, Y at 2.40 Å", "O_atoms_that_moved_over_1.2_angstrom_and_may_have_moved_the_defect": 2, "new_bonds_between_anions": ["O45–O62 at 1.47 Å"], "other_minima": [{"uncorrected_energy_over_this_in_hse06_ev": 0.06, "unpaired_electrons": 0}, {"uncorrected_energy_over_this_in_hse06_ev": 0.16, "unpaired_electrons": 0}], "unpaired_electrons_tried_in_either_method": [0, 2], "starts": {"HSE06": 4, "r²SCAN": 33}, "largest_force_ev_per_angstrom": 0.032, "relaxed_positions_of_atoms_that_moved_over_0.15_angstrom": {"O15": [3.53, 0.22, 0.22], "O22": [4.69, 2.86, 2.16], "O27": [2.91, 2.2, 8.69], "O45": [3.15, 2.99, 11.42], "O46": [6.17, 4.35, 10.92], "Y67": [0.21, 4.09, 1.11], "O106": [5.77, 1.88, 8.65]}}, {"charge": "−1", "unpaired_electrons": 1, "carriers": "on or beside the defect", "formation_energy_in_hse06_ev": 2.03, "formation_energy_in_r2scan_ev": 0.67, "correction_included_in_hse06_ev": 0.0, "bonds_of_the_added_O": "Y at 2.17, Y at 2.23, Y at 2.24, Y at 2.26 Å", "O_atoms_that_moved_over_1.2_angstrom_and_may_have_moved_the_defect": 2, "atoms_with_most_spin": [{"atom": "O62", "spin": 0.71, "from_the_added_atom_angstrom": 4.6, "bonds": "Y at 2.31, Y at 2.32, Y at 2.40, Y at 2.48, Y at 2.77 Å"}, {"atom": "O19", "spin": 0.14, "from_the_added_atom_angstrom": 5.9, "bonds": "Y at 2.12, Y at 2.24, Y at 2.35, Y at 2.51 Å"}], "unpaired_electrons_tried_in_either_method": [1], "starts": {"HSE06": 2, "r²SCAN": 26}, "largest_force_ev_per_angstrom": 0.012, "relaxed_positions_of_atoms_that_moved_over_0.15_angstrom": {"O2": [3.89, 7.51, 1.02], "O5": [1.92, 8.02, 10.31], "O11": [3.39, 5.16, 10.26], "O15": [3.72, -0.53, 0.04], "O18": [3.87, 8.41, 5.27], "O22": [4.74, 2.67, 2.17], "O27": [3.52, 2.26, 11.26], "O30": [5.73, 8.0, 3.38], "O31": [0.91, 2.22, 0.03], "O32": [0.79, 6.14, 1.61], "O35": [0.46, 5.03, 10.63], "O37": [9.14, 5.95, 2.93], "O39": [6.17, 5.39, 1.72], "O41": [9.26, 3.24, 0.01], "O44": [5.49, 9.88, 0.77], "O46": [6.39, 4.33, 10.84], "O49": [-0.07, 10.44, -0.74], "O51": [3.84, 5.55, 4.17], "O52": [2.91, 2.37, 5.66], "O55": [8.32, 9.53, 9.69], "O56": [3.4, 0.22, 2.88], "O60": [4.1, 7.44, 8.15], "O62": [2.65, 4.29, 0.91], "Y65": [1.17, 10.29, 1.08], "Y67": [0.18, 4.12, 1.03], "Y74": [9.94, 5.3, 9.57], "Y78": [8.25, 4.93, 1.11], "Y81": [4.88, 4.01, 0.37], "Y89": [2.24, 6.4, 0.08], "Y90": [10.56, 0.02, 9.83], "Y91": [3.56, 7.56, 3.26], "Y92": [7.55, 2.58, 10.07], "Y96": [2.17, 6.37, 8.45], "Y99": [1.76, 3.21, 10.11], "Y100": [3.92, 9.01, 10.8], "O106": [2.96, 2.14, 8.55]}}, {"charge": "−2", "unpaired_electrons": 0, "lowest_of_the_charges_tried_at_fermi_levels": "above 1.37 eV", "formation_energy_in_hse06_ev": 3.01, "formation_energy_in_r2scan_ev": 1.07, "correction_included_in_hse06_ev": 0.17, "bonds_of_the_added_O": "Y at 2.17, Y at 2.23, Y at 2.26, Y at 2.27 Å", "O_atoms_that_moved_over_1.2_angstrom_and_may_have_moved_the_defect": 2, "unpaired_electrons_tried_in_either_method": [0], "starts": {"HSE06": 2, "r²SCAN": 15}, "largest_force_ev_per_angstrom": 0.011, "relaxed_positions_of_atoms_that_moved_over_0.15_angstrom": {"O2": [3.9, 7.48, 0.99], "O5": [1.93, 7.98, 10.26], "O11": [3.42, 5.2, 10.07], "O15": [3.72, -0.61, 0.0], "O18": [3.87, 8.42, 5.24], "O21": [0.68, 0.17, 2.58], "O22": [4.74, 2.7, 2.2], "O27": [3.63, 2.16, 11.29], "O30": [5.73, 8.01, 3.35], "O31": [0.91, 2.14, 0.02], "O32": [0.8, 6.17, 1.59], "O35": [0.41, 5.02, 10.62], "O37": [9.15, 5.96, 2.92], "O39": [6.17, 5.39, 1.71], "O42": [0.02, 5.64, 7.9], "O44": [5.49, 9.87, 0.76], "O46": [6.36, 4.33, 10.82], "O49": [-0.06, 10.44, -0.74], "O50": [1.38, 8.23, 7.4], "O51": [3.84, 5.56, 4.13], "O55": [8.3, 9.51, 9.68], "O56": [3.37, 0.24, 2.84], "O60": [4.12, 7.47, 8.09], "O62": [2.63, 4.23, 0.7], "Y64": [1.05, 10.42, 4.21], "Y65": [1.17, 10.33, 1.09], "Y75": [4.36, 0.84, 4.82], "Y78": [8.24, 4.92, 1.1], "Y81": [4.81, 4.03, 0.37], "Y89": [2.27, 6.32, 0.05], "Y90": [10.6, 0.07, 9.89], "Y91": [3.56, 7.56, 3.22], "Y96": [2.2, 6.38, 8.42], "Y99": [1.83, 3.23, 10.19], "Y100": [3.91, 8.98, 10.79], "O106": [2.98, 2.15, 8.58]}}]}